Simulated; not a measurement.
{"formula": "Co2RhIr2", "space_group": "P-3m1", "property": "Bader charges", "method": {"name": "r²SCAN, with Bader's analysis of the density", "program": "our DFT code", "known_error": "In our tests on over 100 crystals, our DFT code's and VASP's mean charges of an element differed by 0.01 e in the median, and by about 0.3 e at most, in perchlorates, where our DFT code's match a calculation with all the electrons."}, "notes": ["A Bader charge is not an oxidation state: in a salt it's usually smaller, and in an alloy it also counts how the atoms share the space.", "Our own script averages the atoms' charges, and gives any maximum of the density on a bond between two like atoms of a non-metal or metalloid to those atoms.", "Electrons between the atoms, as in an electride, count as an atom's unless the density has a maximum there.", "The values leave out spin–orbit coupling.", "The remaining notes are on the crystal's structure and ground state.", "r²SCAN puts the magnetic metals Cr, Fe and Co too low in energy beside many of their compounds, so one that has been made can seem unstable, most of all where that element is among its competing phases.", "r²SCAN can give a metal moments that are too large, or that the real one lacks, and can choose the wrong order."], "caution": "The crystal's structure or ground state is in some doubt; see the notes after the results.", "values": {"mean_charges_e": {"Co": 0.21, "Rh": 0.08, "Ir": -0.25}, "mean_basin_volumes_Å3": {"Co": 10.8, "Rh": 13.1, "Ir": 15.0}}, "structure": {"cell": {"a": 2.662, "c": 10.546}, "sites": [["Co", "2d", "1/3", "2/3", 0.4109], ["Rh", "1a", 0, 0, 0], ["Ir", "2d", "1/3", "2/3", 0.7872]], "relaxed_in": "r²SCAN", "starting_structure": "a calculated one from the Alexandria database"}, "ground_state": {"method": "r²SCAN", "program": "our DFT code", "energy_above_hull_meV_per_atom": 45, "magnetic_order": "ferromagnetic", "kind_of_order_is_decided_in_this_method": false}, "notes_on_the_results": {"notes": ["The remaining notes are on the crystal's structure and ground state.", "The magnetic order is undecided, since the lowest states are too close to rank with confidence."]}, "run_times": {"this_property": ["Our DFT code, r²SCAN single point with Bader charges (5 atoms, 1,800 k-points, spin-polarised): 68 s on 4 vCPUs (AMD EPYC)."]}}